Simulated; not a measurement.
{"formula": "BaPdAgIn", "space_group": "R3m", "property": "relaxed structure and formation energy", "method": {"name": "r²SCAN", "program": "dft", "known_error": "On alloys and other crystals with few anions or none in our tests, it missed measured formation enthalpies by 0.05 eV per atom and volumes by 1.5% on average. Its competing phases and elements may have used any of our builds. Put on one zero, their energies agreed within 0.13 meV per atom in nine of ten, but about one magnetic run in fifty ended in another state."}, "notes": ["A learned potential took the relaxation's first steps, and DFT finished it. No distortion of lower symmetry was looked for, except any that an order of spins or orbitals brings, so the crystal may be unstable against one.", "The hull is built from a list of measured and predicted phases of these elements, in the same method. Most of those were relaxed by a learned potential and then loosely by DFT, which in a few left the potential's cell as it was.", "In our tests the cohesive energies of 22 transition metals missed by 0.4 eV per atom on average, and a compound carries its elements' errors in proportion.", "The states at the Fermi level are averaged over about 0.1 eV.", "The formation energy is relative to bcc Ba, fcc Pd (ferromagnetic in r²SCAN, unlike the real metal; the moments lower that metal by about 10 meV per Pd atom), fcc Ag and tetragonal In.", "Our list of phases has no other structure of this formula, so none was compared."], "values": {"formation_energy_eV_per_atom": -0.505, "energy_above_hull_meV_per_atom": 40, "cohesive_energy_eV_per_atom": 3.36, "band_gap_eV": 0.0, "states_at_fermi_level_per_eV_per_atom": 0.52, "unenhanced_sommerfeld_coefficient_mJ_per_K2_per_mol_of_atoms": 1.23, "density_g_per_cm3": 7.07, "volume_Å3_per_atom": 27.39, "magnetic_order": "none", "dimensions_of_bonding": 3, "is_polar": true, "nearest_neighbours_Å": {"Pd–In": 2.75, "Ag–In": 2.84, "Ba–Pd": 3.24}, "neighbours": {"Ba": "4 Pd (1 at 3.24 and 3 at 3.62 Å), 4 Ag (1 at 3.30 and 3 at 3.58 Å) and 6 In (3 at 3.77 and 3 at 4.07 Å)", "Pd": "3 In at 2.75 Å, 3 Ag at 2.90 Å and 4 Ba (1 at 3.24 and 3 at 3.62 Å)", "Ag": "3 In at 2.84 Å, 3 Pd at 2.90 Å and 4 Ba (1 at 3.30 and 3 at 3.58 Å)", "In": "3 Pd at 2.75 Å, 3 Ag at 2.84 Å and 6 Ba (3 at 3.77 and 3 at 4.07 Å) [distorted icosahedron]"}, "lowest_mixture_of_other_formulas": [{"formula": "BaAg2", "space_group": "P6/mmm", "share_of_atoms": 0.375, "formation_energy_eV_per_atom": -0.291, "structure_is_from": "the Materials Project"}, {"formula": "BaPd3In2", "space_group": "P6mm", "share_of_atoms": 0.375, "formation_energy_eV_per_atom": -0.707, "structure_is_from": "our own calculations"}, {"formula": "BaPdIn2", "space_group": "Cmcm", "share_of_atoms": 0.25, "formation_energy_eV_per_atom": -0.685, "structure_is_from": "the Materials Project"}], "energy_above_that_mixture_meV_per_atom": 40}, "structure": {"cell": {"a": 4.754, "c": 16.795}, "sites": [["Ba", "3a", 0, 0, 0], ["Pd", "3a", 0, 0, 0.1926], ["Ag", "3a", 0, 0, 0.8036], ["In", "3a", 0, 0, 0.5126]], "relaxed_in": "r²SCAN", "before_relaxation": {"source": "a calculated one from the Alexandria database", "space_group": "R3m", "cell": {"a": 4.8, "c": 16.826}, "sites": [["Ba", "3a", 0, 0, 0], ["Pd", "3a", 0, 0, 0.1951], ["Ag", "3a", 0, 0, 0.8023], ["In", "3a", 0, 0, 0.5144]]}}, "notes_on_the_results": {"notes": ["The BaAg₂ in the mixture lies 7 meV per atom below a measured form, which is in space group Imma (COD 2009180).", "No lower state came from starting with parallel spins."]}, "run_times": {"relaxation_and_ground_state": ["The learned potential PET-MAD, first guess at the structure, which DFT may not use (4 atoms): 11 s on 4 vCPUs (Intel Xeon).", "r²SCAN single point, 4 runs (4 atoms): from 8 s (108 k-points, spin-polarised) to 14 s (320 k-points, spin-polarised, light settings) on 4 vCPUs, summing to 43 s.", "r²SCAN relaxation (4 atoms, 432 k-points, 5 steps): 12 s on 4 vCPUs (AMD EPYC).", "r²SCAN relaxation (4 atoms, 1,960 k-points, 5 steps): 16 s on 16 vCPUs (AMD EPYC).", "r²SCAN single point with band energies (4 atoms, 448 k-points, bands at 196 k-points): 23 s on 4 vCPUs (AMD EPYC).", "Together these used 10 vCPU-minutes."]}}